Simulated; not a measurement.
{"formula": "C18H22Br4Hg2S2", "space_group": "P-1", "property": "refractive index and optical absorption", "method": {"name": "r²SCAN+rVV10 by independent particles, moved to HSE06's gap, without excitons, local fields, phonons or spin–orbit coupling", "program": "dft", "known_error": "In our tests on 54 crystals with direct gaps over 1.2 eV, it missed the refractive index measured below the gap by 3% on average, while Abbe numbers were about a quarter too high, and absorption near the edge was often only half the measured."}, "notes": ["Local fields would lower the index and the absorption most for light polarised perpendicular to its chains. If p, d or f levels of Hg form a band edge, spin–orbit coupling mixes them, which can brighten a weak or forbidden transition, though not one that parity forbids, and can shrink the spread between polarisations.", "The onsets share the error of HSE06's gap. In our tests on 150 semiconductors to which it gave 1 to 4 eV, HSE06 missed the measured gap by 0.3 eV on average, and was up to about 1 eV too narrow in ionic ones.", "Coordinates of k are in the reciprocal axes of the conventional cell.", "The remaining notes are on the crystal's structure and ground state.", "The gap in r²SCAN+rVV10 is typically 20 to 30% too narrow, by our tests."], "structure": {"cell": {"a": 7.704, "b": 8.598, "c": 9.73, "alpha": 71.22, "beta": 73.22, "gamma": 91.5}, "sites": [["Hg", "2i", 0.2342, 0.5121, 0.0487], ["C", "2i", 0.0191, 0.833, 0.2841], ["C", "2i", 0.065, 0.1488, 0.5753], ["C", "2i", 0.0772, 0.1464, 0.8207], ["C", "2i", 0.2083, 0.7863, 0.2499], ["C", "2i", 0.2417, 0.1079, 0.5407], ["C", "2i", 0.2538, 0.1044, 0.7863], ["C", "2i", 0.3359, 0.0848, 0.6466], ["C", "2i", 0.4127, 0.5215, 0.3297], ["C", "2i", 0.4092, 0.5204, 0.4867], ["H", "2i", 0.0086, 0.8337, 0.5074], ["H", "2i", 0.0136, 0.1617, 0.93], ["H", "2i", 0.2907, 0.8437, 0.1302], ["H", "2i", 0.2802, 0.8166, 0.3214], ["H", "2i", 0.3048, 0.0952, 0.4304], ["H", "2i", 0.297, 0.4296, 0.5746], ["H", "2i", 0.3263, 0.0862, 0.8696], ["H", "2i", 0.3836, 0.6409, 0.498], ["H", "2i", 0.4348, 0.401, 0.3176], ["H", "2i", 0.4723, 0.0492, 0.6211], ["H", "2i", 0.5186, 0.6146, 0.2373], ["S", "2i", 0.1935, 0.56, 0.3001], ["Br", "2i", 0.1527, 0.6626, 0.8072], ["Br", "2i", 0.4008, 0.242, 0.0886]], "relaxed_in": "r²SCAN+rVV10", "starting_structure": "a measured one from the Crystallography Open Database"}, "values": {"refractive_index_at_long_wavelengths": 1.88, "electronic_permittivity": 3.55, "refractive_index_at_589_nm": 1.94, "refractive_index_at_589_nm_by_polarisation": {"at 39° from b": 1.8, "at 40° from c": 1.99, "at 33° from a": 2.04}, "birefringence_at_long_wavelengths": 0.22, "birefringence_at_589_nm": 0.247, "abbe_number": 20, "onset_of_direct_absorption_at_1_per_μm_eV": 3.93, "onset_above_band_gap_eV": 0.02, "onset_of_direct_absorption_at_10_per_μm_eV": 4.21, "direct_absorption_at_589_nm_per_μm": 0, "efficiency_of_an_ideal_solar_cell_0.5_μm_thick_by_direct_absorption_percent": 0.1}, "ground_state": {"method": "r²SCAN+rVV10", "program": "dft", "energy_above_hull_meV_per_atom": 86, "magnetic_order": "none"}, "notes_on_the_results": {"notes": ["Every transition is moved up by 0.77 eV, which makes the least direct gap 3.93 eV, as in HSE06. The band gap in HSE06 is 3.91 eV, and without phonons nothing is absorbed between the two.", "The transition across r²SCAN+rVV10's least direct gap, at a point near k = (0.06, 0.46, 0.31), is weak: its Kane energy 2|p|²/m is 0.28 eV, as a mean over polarisations. The first transition at that point whose mean Kane energy is 1 eV or more lies 1.33 eV higher.", "Some polarisation reaches 1 per μm at 3.93 eV, and at 4.15 eV all of them do, a spread of 0.21 eV. The first polarisation lies at 25° from b and the last at 52° from a, 89° apart.", "Up to 11 eV, the mean ε₂, smoothed, has peaks of 2.2 at 4.5 eV, 6.4 at 5.8 eV and 2.8 at 8.6 eV."]}, "run_times": {"this_property": ["HSE06 single point with band energies (48 atoms, 12 k-points, bands at 9 k-points): 45 s on 16 vCPUs (AMD EPYC).", "r²SCAN+rVV10 single point with independent-particle optics, 2 runs (48 atoms, 36 k-points): 28 s (1 k-point for the optics, 72 empty bands) and 5.8 min (130 empty bands) on 16 vCPUs (AMD EPYC).", "Together these used 1.9 vCPU-hours."]}}